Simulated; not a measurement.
{"formula": "Eu2IrH6", "space_group": "Fm-3m", "property": "band gap", "method": {"name": "HSE06, without phonons or spin–orbit coupling", "program": "dft", "known_error": "In our tests HSE06 closed several narrow gaps, of up to 0.3 eV, and an optical one of 0.75 eV. A zero can also be false where the real crystal has a lower symmetry."}, "notes": ["The run keeps the crystal's symmetry, so it could miss a gap that needs orbitals or charges to order.", "The remaining notes are on the crystal's structure and ground state.", "r²SCAN puts Eu's filled 4f levels too high, which narrows the gap of a compound of divalent Eu or closes it, and its volume can be 5% too small.", "r²SCAN can choose the wrong magnetic order in a metal."], "structure": {"cell": {"a": 7.522}, "sites": [["Eu", "8c", 0.25, 0.25, 0.25], ["Ir", "4a", 0, 0, 0], ["H", "24e", 0.2272, 0, 0]], "relaxed_in": "r²SCAN", "starting_structure": "a calculated one from the Materials Project"}, "values": {"band_gap_eV": 0.0}, "ground_state": {"method": "r²SCAN", "program": "dft", "energy_above_hull_meV_per_atom": 6, "band_gap_eV": 0.0, "band_gap_with_spin_orbit_eV": 0.0, "magnetic_order": "ferromagnetic"}, "notes_on_the_results": {"notes": ["Neither spin has a gap at the Fermi level in HSE06."]}, "run_times": {"this_property": ["HSE06 single point with band energies, 2 runs (9 atoms, 5×5×5 k-mesh, bands at 6 k-points, spin-polarised): 10 s each on 16 vCPUs (AMD EPYC).", "PBEsol+U single point, 2 runs (9 atoms, 3×3×3 k-mesh, spin-polarised): 7 s each on 4 vCPUs (Intel Xeon).", "PBEsol+U search for the lowest filling of the orbitals (9 atoms, 3×3×3 k-mesh, spin-polarised, light settings): 6 s on 4 vCPUs (Intel Xeon).", "Together these used 6.7 vCPU-minutes."]}}